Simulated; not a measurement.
{"property": "capture of carriers at a defect's level", "host": "wurtzite ZnO", "formula": "ZnO", "space_group": "P6_3mc", "defect": "N on a site of O next to N on a site of O", "symbol": "N_O–N_O", "level": "(+2/+1)", "series": ["Capture at the levels of N_O–N_O in wurtzite ZnO", "Capture at the (+2/+1) level of N_O in wurtzite ZnO, alone and with a neighbouring defect"], "method": "Every value is calculated by DFT, and not measured, in our plane-wave PAW DFT code. Each is under its method's name: the screened hybrid HSE06; DD-r²SCAN, which is r²SCAN with a share of 1/ε∞ = 0.229 of unscreened exact exchange; the middle-range hybrid HISS; or plain r²SCAN, whose gap is too narrow. The cell has 140 sites, on r²SCAN's lattice, with one mean-value k-point and smooth cutoffs centred on 510 eV (HSE06 and HISS) and 540 eV (DD-r²SCAN and r²SCAN). Each charge's start came from a search of many sites, shapes and spins in r²SCAN and HSE06, on an earlier build. HSE06 relaxed those starts. To find two states that a downhill path joins, one charge's structure is then given the other charge and relaxed. Each method relaxed both states at those spins, and followed each along the line through the minima, with closed shells kept unpolarised. Lower electronic states were searched for at both minima's structures, and not at the other points. The points take a looser SCF tolerance than the default, which moved a test's energy by under 0.2 meV. Where the carrier leaves its orbital on the defect, the difference of the two curves is extended as a straight line. Levels have Kumagai and Oba's correction (Phys. Rev. B 89, 195205), and count from that method's own band edges. The ions beyond the cell are added, as a second vibration that a point charge displaces, to the relaxation energies, Huang–Rhys factors, light, barriers and cross-sections. Cross-sections follow Alkauskas, Yan and Van de Walle (Phys. Rev. B 90, 075202), on each method's anharmonic curves. All take HSE06's electron–phonon coupling with the bands within 26 meV of the edge, uncorrected for the cell's charge, and a point charge's Sommerfeld factor at HSE06's harmonic mean mass. That analysis is by our own code. There is no spin–orbit coupling, dispersion term, vibrational entropy or narrowing of the gap by vibrations.", "lab_check": {"result": "This kind missed most of the marks that were set before it was compared with measurements. Only its levels passed. The figures are HSE06's, mostly for Si, Ge and GaN, and no gate oxide or silicon nitride was checked.", "levels": "Passed in HSE06 and DD-r²SCAN, and missed in the other two. 55 of 57 were found, and missed by 0.13 eV on average (10% of the gap), and by up to 0.67. DD-r²SCAN's missed by 0.13, HISS's by 0.18 and r²SCAN's by 0.28. Differences within a host missed by 0.14 eV, which is 90% of their mean size, though those over 0.2 eV had the right sign in 93% of pairs. The only three in oxides (Ga₂O₃ and ZnO) were all about 0.4 eV too shallow (34 to 71% of their depth). HSE06's gaps of GaN and AlN are 8% too narrow, and the other hybrids' 5 to 16% too wide. Oxides' gaps may be further off.", "relaxation_energies": "Missed. 20 were too large by 0.17 eV on average (53% of the measured mean), as an offset and not a factor, and the other hybrids' were larger still. In GaN about 0.07 eV of that comes from how the measured ones are defined. Changes within a host were good to 28%, and those over 0.1 eV had the right sign in 96% of pairs. Ten phonon energies were 37% too low, largely as they leave out the ions beyond the cell.", "light": "Missed. All 16 energies were too low, by 0.45 eV on average (17%; DD-r²SCAN's missed by 12% and HISS's by 11%) and by up to 1.3 in ZnO, though changes over 0.2 eV within a host all had the right sign. Ten widths in GaN were within 11% on average, but their order was unreliable.", "cross_sections": "Missed badly. 30 of 44 got a value. The 16 that release under three times their relaxation energy were off by a median factor of 10, and by up to 10⁵. The other 14 were off by a median factor of about 6,000, and by up to 10¹⁰ or more, nearly all too low, as were all 7 at attractive centres.", "barriers": "Missed. The cross-sections' own had a value for only 11, which missed by 0.02 eV on average, or as much as their size. Of the 16 classical barriers on the curves, 8 were under 0.1 eV, and the rest were 0.12 to 2.3 eV. So a high barrier or a small cross-section here doesn't show that the real capture is slow."}, "known_error": "A random sample, of 69 levels of 25 defects, was repeated in HSE06 in a cell about twice as large, at one k-point. In gaps over 2 eV the levels moved by 0.3% of the gap on average, the relaxation energies by 1.5% of their mean and the barriers by 5% of theirs. In narrower gaps those were 1.3%, 7% and 27%, the last mostly in a few cases. Cross-sections typically moved under twofold, but at worst by over 10⁵ (in Ge). By the later, fuller set of those repeats, about one in nine distances between the minima, and one in seven Huang–Rhys factors, moved by 10% or more. Searching 26 crossings in all coordinates changed their barriers by about 20% of their mean, and lowered 5 by over 0.1 eV. In a small cell, VASP's HSE06 repeated 172 sums of the two relaxation energies to 0.3% of their mean in the wider gaps, and to 0.5% in the narrower. In one more it ended in another electronic state, and was 55% higher. A barrier that rests on an extended curve is rough. Searching 61 defects again, with three times the random moves, found a lower state at 7 of their 183 stable charges (4%).", "definitions": "Q is the mass-weighted distance along the straight line from the higher charge's minimum (x = 0) to the lower's (x = 1). A charge's relaxation energy is its energy at the other's structure above its own minimum. Its phonon energy is from the cell's curvature along Q about that minimum, and its Huang–Rhys factor counts the phonons in its relaxation. A barrier on the curves is the least classical energy at which the two states meet, with the carrier at its band's edge. Tunnelling or a crossing off the line can make a real activation energy far lower, and a repulsive centre's field adds to it. Marcus's is (released − λ)²/4λ, for the mean relaxation energy λ, where the two are within twofold. A capture is inverted if it releases more than the final charge's relaxation energy. Light's energies are vertical ones, between the level and that band's edge. They're given where they lie in the gap and both charges keep the carrier on the defect, and don't show that it glows. A width is at half height, for a Gaussian. It takes one vibration along the line for all those in the cell, and so is narrower than they would give wherever soft and stiff ones both take part. A cross-section is for direct capture by many phonons alone, into one final structure, and is the coefficient over √(3kT/m), with the density-of-states mass. It leaves out capture through excited or hydrogen-like states, other vibrations, Auger capture and light, so a real one can be far larger. The carrier is taken to be in its band, though many oxides trap holes by themselves. A host's atom between the sites, with an empty site beside it, has sometimes just swung aside by about 1 Å, with its bonds whole. A small v is a vacancy.", "notes_with_values_in_HSE06_unless_they_name_another_method": ["Some of these results are doubtful; see the notes after them."], "band_gap_eV": {"HSE06": 2.54, "DD-r²SCAN": 3.35, "HISS": 3.46, "r²SCAN": 1.26}, "level_above_valence_band_eV": {"HSE06": 1.86, "DD-r²SCAN": 2.25, "HISS": 2.35, "r²SCAN": 0.91}, "distance_between_the_minima_u½Å": {"HSE06": 5.59, "DD-r²SCAN": 5.67, "HISS": 5.72, "r²SCAN": 4.11}, "longest_move_of_an_atom_Å": {"HSE06": 0.58, "DD-r²SCAN": 0.59, "HISS": 0.63, "r²SCAN": 0.3}, "part_of_each_relaxation_energy_from_ions_beyond_the_cell_eV": 0.21, "states": [{"charge": 2, "net_spin_μB": 0, "structure_in_HSE06": "One N lies on a 4-fold site of O, with 1 N at 1.09 Å and 3 Zn at 2.24 to 2.78 Å. One N lies 0.82 Å from a 4-fold site of O, with 1 N at 1.09 Å, 4 Zn at 2.37 to 3.05 Å and 4 O at 2.75 to 2.82 Å. A 4-fold site of O is empty, 3.13 Å from the N and 3.56 Å from the N. Those two atoms are 1.09 Å apart. Of the host's other atoms, these have drawn together: Zn–Zn from 3.21 to 2.62 Å, Zn–Zn from 3.21 to 2.61 Å and Zn–O from 3.23 to 2.25 Å.", "relaxation_energy_eV": {"HSE06": 1.08, "DD-r²SCAN": 1.16, "HISS": 1.28, "r²SCAN": 0.79}, "phonon_energy_meV": {"HSE06": 38, "DD-r²SCAN": 42, "r²SCAN": 18}, "Huang_Rhys_factor": {"HSE06": 26.0, "DD-r²SCAN": 26.0, "r²SCAN": 36.0}}, {"charge": 1, "net_spin_μB": 1, "structure_in_HSE06": "One N lies 0.63 Å from a 4-fold site of O, with 1 N at 1.17 Å and 2 Zn at 2.11 to 2.13 Å. One N lies 0.54 Å from a 4-fold site of O, with 1 N at 1.17 Å and 2 Zn at 2.10 to 2.14 Å. A 4-fold site of O is empty, 2.80 Å from the N and 3.62 Å from the N. Those two atoms are 1.17 Å apart. Of the host's other atoms, these have drawn together: Zn–Zn from 3.21 to 2.63 Å and Zn–Zn from 3.21 to 2.62 Å.", "relaxation_is_a_rough_one_from_an_extended_curve_in": "HSE06, DD-r²SCAN and r²SCAN", "relaxation_energy_eV": {"HSE06": 2.88, "DD-r²SCAN": 3.33, "r²SCAN": 0.87}, "phonon_energy_meV": {"HSE06": 45, "DD-r²SCAN": 48, "r²SCAN": 21}, "Huang_Rhys_factor": {"HSE06": 63.0, "DD-r²SCAN": 67.0, "r²SCAN": 34.0}}], "electron_capture": {"reaction": "N_O–N_O(+2) + e⁻ → N_O–N_O(+1)", "centre": "attractive", "energy_released_eV": {"HSE06": 0.68, "DD-r²SCAN": 1.1, "HISS": 1.11, "r²SCAN": 0.35}, "barrier_rests_on_an_extended_curve_in": "HSE06, DD-r²SCAN and r²SCAN", "barrier_on_the_curves_eV": {"r²SCAN": 0.08}, "Marcus's_barrier_eV": {"r²SCAN": 0.07}, "absorbed_light_that_frees_the_carrier_eV": {"HSE06": 1.76, "DD-r²SCAN": 2.25, "HISS": 2.4, "r²SCAN": 1.14}, "doubts_on_the_cross_section": "An attractive centre often captures much faster through its hydrogen-like states.", "direct_multiphonon_cross_section_at_300_K_cm²": {"HSE06": 1.4e-18, "DD-r²SCAN": 5.2e-20}, "its_range_among_the_hybrids_in_decades": 1.4, "in_HSE06": {"coupling_eV_per_u½Å": 0.11, "coupling_taken_at": "N_O–N_O(+1)", "Sommerfeld_factor_at_300_K": 18.0, "coefficient_at_300_K_cm³_per_s": 3.4e-11, "cross_section_cm²": {"150 K": 4.4e-24, "450 K": 7.8e-17}, "its_activation_energy_near_300_K_eV": 0.32}}, "hole_capture": {"reaction": "N_O–N_O(+1) + h⁺ → N_O–N_O(+2)", "centre": "repulsive", "energy_released_eV": {"HSE06": 1.86, "DD-r²SCAN": 2.25, "HISS": 2.35, "r²SCAN": 0.91}, "barrier_on_the_curves_eV": {"r²SCAN": 0.01}, "Marcus's_barrier_eV": {"r²SCAN": 0.0}, "emitted_light_eV": {"HSE06": 0.78, "DD-r²SCAN": 1.1, "HISS": 1.06, "r²SCAN": 0.12}, "its_width_at_0_K_eV": {"HSE06": 0.42, "DD-r²SCAN": 0.44}, "doubts_on_the_cross_section": "In HSE06 and DD-r²SCAN the curves cross close to the minimum at which the coupling was taken, where a coupling that is linear in the move vanishes, so the cross-section may be off tenfold or more, mostly by being too small.", "direct_multiphonon_cross_section_at_300_K_cm²": {"HSE06": 3.6e-22, "DD-r²SCAN": 4.5e-24}, "its_range_among_the_hybrids_in_decades": 1.9, "in_HSE06": {"coupling_eV_per_u½Å": 0.011, "coupling_taken_at": "N_O–N_O(+1)", "Sommerfeld_factor_at_300_K": 0.0015, "coefficient_at_300_K_cm³_per_s": 3.3e-15, "cross_section_cm²": {"150 K": 2.1e-23, "450 K": 2.4e-21}, "its_activation_energy_near_300_K_eV": 0.12}}, "agreement_between_methods": {"the_level_lies": {"in the gap's upper half": "HSE06, DD-r²SCAN, HISS and r²SCAN"}, "the_lower_barrier_on_the_curves_is": {"the hole's": "HSE06 and r²SCAN", "the electron's": "DD-r²SCAN"}, "the_electron's_capture_is": {"not inverted": "HSE06, DD-r²SCAN and r²SCAN"}, "the_hole's_capture_is": {"inverted": "HSE06, DD-r²SCAN and r²SCAN"}, "range_of_λ_among_the_hybrids_as_percent_of_its_mean": 13}, "atoms_in_HSE06": {"orbital_that_takes_the_carrier": "By Löwdin's projections at x = 0.8 and one k-point, which can make like atoms differ, it has 36% on N2 (mostly p) and 35% on N1 (mostly p), and 2% on the half of the atoms that is furthest from the defect.", "bonds_and_near_distances_that_change_most_Å_from_+2_to_+1": ["Zn1–N1 2.636 → 2.114", "Zn7–N2 2.601 → 2.098", "Zn6–O1 2.254 → 2.740", "Zn6–N2 2.372 → 2.137", "Zn6–Zn8 2.743 → 2.958", "Zn6–Zn9 2.738 → 2.939"], "columns": "atom | place at x = 0, in Å from the defect's middle | move to x = 1, in Å | moments at x = 0 and 1, in μB | Bader charges likewise", "nearest_atoms": ["N1 | -0.36 0.73 -0.61 | -0.18 -0.33 0.21 | 0.00 0.35 | -0.11 -0.38", "N2 | 0.45 0.42 -1.27 | -0.17 0.51 0.21 | 0.00 0.38 | 0.01 -0.36", "Zn1 | -0.10 -1.66 0.46 | -0.01 0.17 -0.05 | 0.00 0.04 | 0.68 0.77", "Zn2 | -0.10 0.57 2.45 | 0.01 0.01 -0.01 | 0.00 0.01 | 1.09 1.10", "Zn3 | 1.47 -2.06 2.52 | -0.07 0.01 -0.03 | 0.00 0.01 | 1.08 1.02", "Zn4 | -1.66 -2.06 2.52 | 0.06 0.00 -0.02 | 0.00 0.01 | 1.08 1.03", "Zn5 | -2.14 1.89 0.10 | 0.04 -0.11 -0.08 | 0.00 0.03 | 1.29 1.29", "Zn6 | -0.07 0.72 -3.56 | 0.02 0.07 0.40 | 0.00 0.04 | 1.30 1.30", "Zn7 | 2.04 1.94 0.11 | -0.15 -0.15 -0.14 | 0.00 0.04 | 1.27 1.29", "Zn8 | -0.09 -1.28 -5.44 | 0.01 0.10 0.08 | 0.00 0.00 | 1.30 1.30", "Zn9 | 1.64 1.72 -5.45 | -0.04 -0.04 0.02 | 0.00 0.00 | 1.30 1.30", "O1 | -0.09 0.72 -5.82 | 0.01 0.01 -0.09 | 0.00 0.00 | -1.32 -1.31"]}, "curves_in_HSE06": {"columns": "x | Q in u½Å | the cell's energy in eV above its own minimum, of N_O–N_O(+2) | of N_O–N_O(+1). Brackets mark a point that the curve leaves out, as one charge's electrons are changing their state there or before it, and a dash one that wasn't obtained.", "points": ["-0.56 | -3.14 | 2.581 | (3.194)", "-0.42 | -2.35 | 1.399 | (2.153)", "-0.28 | -1.59 | 0.606 | (1.433)", "-0.22 | -1.25 | 0.359 | (1.203)", "0.00 | 0.00 | 0.000 | (0.867)", "0.20 | 1.12 | 0.148 | (1.008)", "0.40 | 2.24 | 0.328 | (1.113)", "0.60 | 3.36 | 0.360 | (0.826)", "0.80 | 4.48 | 0.435 | 0.277", "1.00 | 5.59 | 0.871 | 0.000", "1.15 | 6.44 | 1.527 | 0.189", "1.27 | 7.09 | 2.215 | 0.597", "1.41 | 7.90 | 3.238 | 1.372", "1.58 | 8.84 | (4.612) | 2.543"]}, "host_crystal": {"primitive_cell_Å": ["3.2354 0.0000 0.0000", "-1.6177 2.8020 0.0000", "0.0000 0.0000 5.2115"], "supercell_matrix": [[2, 4, -1], [1, -3, -1], [-4, -3, -1]], "nearest_image_Å": 12.4, "means_over_directions_in_r²SCAN": {"optical_permittivity": 4.36, "static_permittivity": 9.08, "mean_longitudinal_optical_phonon_meV": 70}, "masses_of_one_band_and_valley_in_HSE06": {"electron": {"density_of_states": 0.25, "harmonic_mean": 0.25}, "hole": {"density_of_states": 1.7, "harmonic_mean": 0.7}}}, "notes_on_the_results": {"notes_with_values_in_HSE06_unless_they_name_another_method": ["This N_O–N_O(+1) lies 0.03 eV above the lowest that was found at that charge. The level between the two charges' lowest states is at 1.83 eV from the valence band's edge.", "N_O–N_O(+1) is never the lowest charge (a negative U), by at least 0.02 eV: +2 and -1 are equal at 1.81 eV from the valence band's edge.", "In HSE06 and DD-r²SCAN the curves leave out one or more points at or between the minima, from where the energy or slope breaks from their trend, so barriers beyond that are less sure.", "In HISS the two states didn't keep one localised orbital and their own minima along the line, so there are no curves.", "In r²SCAN an atom ended over 0.25 Å from its start, so the values are for another structure than HSE06's."]}, "run_times": ["HSE06 relaxation and search for lower electronic states in our DFT code, 3 runs (140 atoms): 24 to 33 s each on one H100.", "HSE06 in our DFT code: both charges' relaxations, the points of both curves, and the searches for lower electronic states (140 atoms): 190 s on one H100.", "HSE06 relaxation of the perfect supercell, and band edges in the primitive cell, in our DFT code (140 atoms): 13 s on one H200.", "HSE06 electron–phonon couplings with the band edges in our DFT code (140 atoms): 82 s on one H100.", "DD-r²SCAN in our DFT code: both charges' relaxations, the points of both curves, and the searches for lower electronic states (140 atoms): 308 s on one H100.", "DD-r²SCAN relaxation of the perfect supercell, and band edges in the primitive cell, in our DFT code (140 atoms): 17 s on one H200.", "HISS in our DFT code: both charges' relaxations, the points of both curves, and the searches for lower electronic states (140 atoms): 245 s on one H100.", "HISS relaxation of the perfect supercell, and band edges in the primitive cell, in our DFT code (140 atoms): 26 s on one H200.", "r²SCAN in our DFT code: both charges' relaxations, the points of both curves, and the searches for lower electronic states (140 atoms): 911 s on 32 vCPUs (AMD EPYC 9755).", "r²SCAN relaxation of the perfect supercell, and band edges in the primitive cell, in our DFT code (140 atoms): 12 s on 32 vCPUs (AMD EPYC)."]}